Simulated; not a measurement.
{"formula": "BAs", "space_group": "F-43m", "property": "the electronic and static permittivities, Born charges and optical vibrations at Γ", "method": {"name": "the dielectric response, starting from the crystal as relaxed in revPBE+D3", "program": "our DFT code", "run_in": "revPBE+D3", "as_run": ["Our DFT code calculated the response to a field and the vibrations at Γ by perturbation theory in revPBE+D3, for the relaxed crystal. The k-mesh may be coarse for the vibrations. It wasn't refined further, since a small error in their forces would change the static permittivity by under 4%."], "by_quantity": ["birefringence: revPBE+D3, of the electrons alone, at long wavelengths; in size", "refractive index: revPBE+D3, of the electrons alone, at long wavelengths"], "in_general": "Perturbation theory gives the electronic permittivity and, except in most magnets, the Born charges. Where it can't take the ground state's functional, another stands in. Harmonic vibrations give the ions' part. Against measurements, r²SCAN's electronic permittivity was typically 5% off (HSE06's 2%), at worst 31% high or 66% low, and the top frequency 3%. Across 120 crystals, r²SCAN's static permittivity was typically 4% off below 20, and 21% above. Our DFT code gives the electrons' response and force constants. A repeat uses VASP. Our own scripts take slopes where runs give only forces or Berry phases, impose symmetry and sum rules, find the modes, and apply Gonze and Lee's formulas."}, "notes": ["Our DFT code calculated the response to a field and the vibrations at Γ by perturbation theory in revPBE+D3, for the relaxed crystal. The k-mesh may be coarse for the vibrations. It wasn't refined further, since a small error in their forces would change the static permittivity by under 4%."], "values": {"electronic_permittivity": 9.68, "static_permittivity": 9.8, "refractive_index": 3.112, "birefringence": 0, "lowest_optical_vibration_at_Γ_in_cm⁻¹": 710, "highest_vibration_at_Γ_without_the_longitudinal_shift_in_cm⁻¹": 710, "highest_vibration_at_Γ_with_the_longitudinal_shift_in_cm⁻¹": 715}, "structure": {"cell": {"a": 4.743}, "sites": [["B", "4a", 0, 0, 0], ["As", "4c", 0.25, 0.25, 0.25]], "relaxed_in": "revPBE+D3", "starting_structure": "a measured one from the Crystallography Open Database"}, "notes_on_the_results": {"notes": ["Electronic permittivity ε∞, with the ions held: 9.68. Well below the gap and above the vibrations, the mean gives a refractive index of 3.112.", "Born charges in e, as means over directions: B −0.56, As +0.56.", "Static permittivity, with the ions free and the cell held: 9.80. The ions' part comes from the vibration at 710 cm⁻¹, whose kinetic energy is 87% B and 13% As.", "Optical vibrations at Γ, without the longitudinal shift, in cm⁻¹: 710* (×3). Those marked * are infrared-active. With the field that a long polar wave brings, the highest frequency in any direction is 715 cm⁻¹."]}, "run_times": {"this_calculation": ["Our DFT code, revPBE+D3 DFPT Γ-point phonons, permittivity and Born charges with their ground state (2 atoms, 7×7×7 k-mesh, 8×8×8 k-mesh for the field's response in a reduced basis): 22 s on 4 vCPUs (Intel Xeon)."]}}